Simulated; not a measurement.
{"property": "core-level binding energies and their shifts (XPS)", "surface": "bare monoclinic ZrO₂(001)", "species": "MoO2Cl2 (dichlorodioxomolybdenum), after a reaction on the surface. It is split into ClMoO2 (bonded to the surface's O and Zr) and Cl (bonded to the surface's Zr). Within the adsorbate 1 Mo–Cl bond opened. Within the slab 2 Zr–O bonds opened and 1 Zr–O bond formed.", "structure_from": "r²SCAN+rVV10 in our DFT code relaxed it, after a search with a learned potential. That search was for the whole adsorbate and met this product on the way, so other products may lie lower, and the barrier to it wasn't calculated. In that functional it lies at -3.87 eV from the clean slab and the free adsorbate.", "series": ["Core levels of the products of the adsorption of MoO2Cl2 on monoclinic ZrO₂(001), changing how the surface is ended"], "slab": "The slab was cut from the bulk crystal, with 4 trilayers, of which the lowest is held. Its back is bare and relaxed. Here its cell has 66 O, 32 Zr, Mo and 2 Cl in all, on 1.07 nm², which makes 0.93 of the added species per nm². The clean face is metastable, as a rearranged form of a slab of 96 atoms lies about 0.3 eV lower in r²SCAN+rVV10.", "definition": "A binding energy is the energy that takes one electron out of that atom's core shell, with the other electrons relaxed and the nuclei held, as in the main line of an X-ray photoelectron spectrum (XPS). It counts from the clean face's vacuum level, with the substrate's own lines held where they are on the clean face, as spectra are aligned in practice. A measured spectrum counts from the sample's Fermi level, and so lies several eV lower, so it's the distances between the lines here, the substrate's included, that compare with one. A shift is this line less the other, so that a positive one is a higher binding energy. Its initial-state part is the change in the depth of the shell's Kohn–Sham level without a hole, and its final-state part is the rest, which is negative where the hole is better screened. Satellites, multiplets and vibrations are left out.", "method": "Plane-wave PAW DFT in VASP 6.6.1, in r²SCAN, HSE06 and PBEsol, all on that one structure, with a cutoff of 450 eV, real-space projectors, Gaussian smearing of 0.05 eV, the Γ point, and the Coulomb kernel cut off across the vacuum. The PAW files are O, Zr_sv, Mo_sv and Cl_GW. Each energy is the difference of two self-consistent total energies, with and without the hole (ΔSCF). The hole is spherical and has no spin, and the rest of the core is frozen. The runs have no spin. The electron leaves the slab. Our own classical correction turns the thin slab, with a hole in every cell, into a thick solid with one hole. It treats the hole as a charge in a layered dielectric (after Komsa and Pasquarello, Phys. Rev. Lett. 110, 095505, 2013), whose permittivity is the slab's own answer to a field in r²SCAN. With a hole the bands' fillings are held, with few or no empty bands, so VASP's warnings of too few bands and of their order are expected. The energy is minimised until a step gains under 3 meV, or for at most 16 steps (twice, if those still gain over 30), in PBEsol from the ground state's orbitals, and then in each other functional from the last one's. That aims at the state which grows out of the ground state, though where the hole pulls an empty level down, electrons can drift into it. Charges are Bader's, from critic2, and count the hole's own. They're only a rough guide to a shift, since a hole makes its atom's basin swell, and the border between two atoms of one element moves easily. So a species' gain of Bader electrons overstates what the hole draws from the slab, most of all where its atom is bonded to the surface. A bond here is a distance within about 0.4 Å of the sum of two covalent radii.", "scale": "", "known_errors": "Our lab check was on OH, water and small molecules on oxides, half of them on TiO₂. r²SCAN missed 14 measured shifts between two lines of one element in one sample by 0.30 eV on average, or 11% of their mean size (HSE06 by 0.31 eV and PBEsol by 0.29 eV), and by 1.1 at most, and had the right sign in 14 of the 14 of 0.2 eV or more. It missed 4 distances between lines of unlike elements by 0.34 eV on average, or 0.16% (HSE06 by 0.26 eV and PBEsol by 0.53 eV), and by 0.5 at most. That met our own marks. It had no case like this one, with such a species on this sort of substrate, so these values' errors may be larger. A transition metal's own line in a compound is less sure: r²SCAN missed 6 measured shifts of Ti, Cr, Fe and Co between gases by 0.45 eV on average, or 18% (HSE06 by 0.30 eV). The scale of Mo and Zr is set in a metallic crystal, and carries over to other materials less well. On such scales r²SCAN's binding energies of gases were off from measurements by -0.1 to +0.1 eV for Sn, -1.2 to -0.3 eV for Ti, -1.1 to -0.3 eV for Cr, +0.3 to +0.4 eV for Fe and +0.2 to +0.9 eV for Co (at most 0.3%), and no other element was tested. A distance between such a line and another element's has that error too, and shifts between like compounds should be surer. On the molecules by which we chose the PAW files, r²SCAN's shifts differed on average from those of all-electron PySCF, whose whole core relaxes, by 0.17 eV for Mo (3%; 4 molecules; 0.04 eV in the final-state part alone), 0.09 eV for Cl (3%; 7 molecules; 0.03 eV in the final-state part alone), 0.03 eV for O (2%; 8 molecules; 0.05 eV in the final-state part alone) and 0.05 eV for Zr (2%; 4 molecules; 0.05 eV in the final-state part alone). In tests on a few insulators and semiconductors, a line moved by 0.03 eV on average and 0.16 at most with the holes twice as far apart, at the same coverage (21 holes, in PBEsol); by 0.03 eV on average and 0.10 at most with a thicker slab (9 holes, in PBEsol); by 0.01 eV on average and 0.08 at most with a finer k-mesh (15 holes, in PBEsol); by 0.03 eV on average and 0.13 at most with a cutoff of 600 eV and exact projectors (9 holes, in r²SCAN). Between our thin slabs of one compound, the distance of the substrate's own lines from each other varies by up to about 0.4 eV (0.7 in SrTiO₃). No shift of a surface species from a free molecule was checked against measurements, and such a one also has the error of the face's vacuum level. The lines are for this coverage, and include the field of the species in the other cells. In three PBEsol tests outside metals, a quarter of the coverage moved a line by 0.14 to 0.37 eV, or 14 to 27% of the species' change to the vacuum level. A line also depends on its structure: bonds 0.02 Å shorter moved one molecule's Hf 4f by 0.22 eV.", "not_calculated": "The lines of 1 further sort of atom in or beside the species.", "substrate": {"about": "Its own lines are of a hole on one atom near the clean slab's middle, which is only 5 Å under its outermost atoms, moved by their initial-state shifts to the mean of that element's atoms there.", "binding_energy_eV": {"Zr 3d5/2": {"r²SCAN": 187.24, "HSE06": 187.28, "PBEsol": 186.89}, "O 1s": {"r²SCAN": 535.68, "HSE06": 535.68, "PBEsol": 535.82}}, "standard_deviation_of_those_atoms'_levels_in_r²SCAN_eV": {"Zr": 0.01, "O": 0.16}, "electronic_permittivity_in_the_slab's_middle_in_r²SCAN": 4.5, "change_of_the_vacuum_level_from_the_clean_face's_in_r²SCAN_eV": 0.45}, "lines": [{"line": "Mo 3d5/2", "atom": "Mo1", "which_is": "Mo in ClMoO2, bonded to 2 O and Cl, and to 2 O of the surface", "atoms_like_it_with_itself": 1, "bond_lengths_ang": {"O": [1.77, 1.78], "Cl": [2.24], "surface O": [1.92, 1.94]}, "height_over_the_clean_face's_outermost_heavy_atom_ang": 1.0, "doubt": "Its energy was slow to settle, probably as electrons drifted into a level that the hole pulls down. So every functional's value may include some or all of that transfer, and a measured line may be split, or lie higher. The functionals differ by over 1 eV, which is far more than usual.", "binding_energy_eV": {"r²SCAN": 238.31, "HSE06": 239.17, "PBEsol": 237.79}, "shifts": [{"from": "free MoO2Cl2's Mo bonded to 2 O and 2 Cl", "eV": {"r²SCAN": -1.3, "HSE06": -1.1, "PBEsol": -1.36}, "initial-state_part_in_r²SCAN_eV": 0.67, "final-state_part_in_r²SCAN_eV": -1.97}], "in_r²SCAN": {"bader_charge_without_and_with_the_hole_e": [2.63, 2.29], "species'_gain_of_bader_electrons_with_the_hole": 0.61, "correction_for_the_hole's_images_already_included_eV": 3.11}}, {"line": "Cl 2p3/2", "atom": "Cl2", "which_is": "Cl, bonded to Zr of the surface", "atoms_like_it_with_itself": 1, "bond_lengths_ang": {"surface Zr": [2.42]}, "height_over_the_clean_face's_outermost_heavy_atom_ang": 1.5, "binding_energy_eV": {"r²SCAN": 203.22, "HSE06": 203.24, "PBEsol": 203.3}, "shifts": [{"from": "free MoO2Cl2's Cl bonded to Mo", "eV": {"r²SCAN": -3.33, "HSE06": -3.35, "PBEsol": -3.27}, "initial-state_part_in_r²SCAN_eV": -2.09, "final-state_part_in_r²SCAN_eV": -1.24}], "in_r²SCAN": {"bader_charge_without_and_with_the_hole_e": [-0.65, 0.06], "species'_gain_of_bader_electrons_with_the_hole": 0.26, "correction_for_the_hole's_images_already_included_eV": 3.18}}, {"line": "O 1s", "atom": "O3", "which_is": "O in ClMoO2, bonded to Mo, and to Zr of the surface", "atoms_like_it_with_itself": 1, "bond_lengths_ang": {"Mo": [1.77], "surface Zr": [2.2]}, "height_over_the_clean_face's_outermost_heavy_atom_ang": 1.1, "binding_energy_eV": {"r²SCAN": 536.17, "HSE06": 536.27, "PBEsol": 536.28}, "shifts": [{"from": "the substrate's own line", "eV": {"r²SCAN": 0.49, "HSE06": 0.59, "PBEsol": 0.46}, "initial-state_part_in_r²SCAN_eV": 0.78, "final-state_part_in_r²SCAN_eV": -0.29}, {"from": "free MoO2Cl2's O bonded to Mo", "eV": {"r²SCAN": -2.22, "HSE06": -2.17, "PBEsol": -2.19}, "initial-state_part_in_r²SCAN_eV": -0.58, "final-state_part_in_r²SCAN_eV": -1.64}], "in_r²SCAN": {"bader_charge_without_and_with_the_hole_e": [-0.95, -0.65], "species'_gain_of_bader_electrons_with_the_hole": 0.4, "correction_for_the_hole's_images_already_included_eV": 3.13}}, {"line": "O 1s", "atom": "O4", "which_is": "O in ClMoO2, bonded to Mo, and to Zr of the surface", "atoms_like_it_with_itself": 1, "bond_lengths_ang": {"Mo": [1.78], "surface Zr": [2.14]}, "height_over_the_clean_face's_outermost_heavy_atom_ang": 0.3, "binding_energy_eV": {"r²SCAN": 536.73, "HSE06": 536.79, "PBEsol": 536.8}, "shifts": [{"from": "the substrate's own line", "eV": {"r²SCAN": 1.06, "HSE06": 1.11, "PBEsol": 0.98}, "initial-state_part_in_r²SCAN_eV": 1.2, "final-state_part_in_r²SCAN_eV": -0.14}, {"from": "free MoO2Cl2's O bonded to Mo", "eV": {"r²SCAN": -1.66, "HSE06": -1.65, "PBEsol": -1.67}, "initial-state_part_in_r²SCAN_eV": -0.16, "final-state_part_in_r²SCAN_eV": -1.5}], "in_r²SCAN": {"bader_charge_without_and_with_the_hole_e": [-1.05, -0.69], "species'_gain_of_bader_electrons_with_the_hole": 0.38, "correction_for_the_hole's_images_already_included_eV": 3.1}}, {"line": "Cl 2p3/2", "atom": "Cl5", "which_is": "Cl in ClMoO2, bonded to Mo", "atoms_like_it_with_itself": 1, "bond_lengths_ang": {"Mo": [2.24]}, "height_over_the_clean_face's_outermost_heavy_atom_ang": 3.2, "binding_energy_eV": {"r²SCAN": 204.8, "HSE06": 204.91, "PBEsol": 204.81}, "shifts": [{"from": "free MoO2Cl2's Cl bonded to Mo", "eV": {"r²SCAN": -1.74, "HSE06": -1.68, "PBEsol": -1.76}, "initial-state_part_in_r²SCAN_eV": -0.27, "final-state_part_in_r²SCAN_eV": -1.47}], "in_r²SCAN": {"bader_charge_without_and_with_the_hole_e": [-0.42, 0.16], "species'_gain_of_bader_electrons_with_the_hole": 0.34, "correction_for_the_hole's_images_already_included_eV": 3.36}}, {"line": "Zr 3d5/2", "atom": "Zr6", "which_is": "surface Zr bonded to 5 O, and to O of the species", "atoms_like_it_with_itself": 2, "bond_lengths_ang": {"O": [1.96, 2.04, 2.09, 2.12, 2.3], "species O": [2.14]}, "height_over_the_clean_face's_outermost_heavy_atom_ang": -1.2, "binding_energy_eV": {"r²SCAN": 187.27, "HSE06": 187.31, "PBEsol": 186.93}, "shifts": [{"from": "the substrate's own line", "eV": {"r²SCAN": 0.03, "HSE06": 0.03, "PBEsol": 0.03}, "initial-state_part_in_r²SCAN_eV": -0.16, "final-state_part_in_r²SCAN_eV": 0.19}], "in_r²SCAN": {"bader_charge_without_and_with_the_hole_e": [2.63, 2.71], "range_of_the_like_atoms'_initial-state_shifts_from_this_one_eV": [0.0, 0.14], "correction_for_the_hole's_images_already_included_eV": 2.91}}, {"line": "O 1s", "atom": "O7", "which_is": "surface O bonded to 2 Zr, and to Mo of the species", "atoms_like_it_with_itself": 2, "bond_lengths_ang": {"Zr": [2.14, 2.2], "species Mo": [1.94]}, "height_over_the_clean_face's_outermost_heavy_atom_ang": 0.4, "binding_energy_eV": {"r²SCAN": 535.94, "HSE06": 536.0, "PBEsol": 536.08}, "shifts": [{"from": "the substrate's own line", "eV": {"r²SCAN": 0.26, "HSE06": 0.32, "PBEsol": 0.27}, "initial-state_part_in_r²SCAN_eV": 0.33, "final-state_part_in_r²SCAN_eV": -0.07}], "in_r²SCAN": {"bader_charge_without_and_with_the_hole_e": [-1.19, -0.78], "range_of_the_like_atoms'_initial-state_shifts_from_this_one_eV": [0.0, 0.13], "correction_for_the_hole's_images_already_included_eV": 3.09}}, {"line": "Zr 3d5/2", "atom": "Zr8", "which_is": "surface Zr bonded to 4 O, and to Cl of the species", "atoms_like_it_with_itself": 1, "bond_lengths_ang": {"O": [1.93, 2.04, 2.14, 2.21], "species Cl": [2.42]}, "height_over_the_clean_face's_outermost_heavy_atom_ang": -0.5, "binding_energy_eV": {"r²SCAN": 187.34, "HSE06": 187.39, "PBEsol": 187.0}, "shifts": [{"from": "the substrate's own line", "eV": {"r²SCAN": 0.1, "HSE06": 0.11, "PBEsol": 0.1}, "initial-state_part_in_r²SCAN_eV": -0.02, "final-state_part_in_r²SCAN_eV": 0.12}], "in_r²SCAN": {"bader_charge_without_and_with_the_hole_e": [2.58, 2.61], "correction_for_the_hole's_images_already_included_eV": 3.01}}, {"line": "O 1s", "atom": "O9", "which_is": "surface O bonded to 3 Zr", "atoms_like_it_with_itself": 1, "bond_lengths_ang": {"Zr": [2.06, 2.06, 2.3]}, "height_over_the_clean_face's_outermost_heavy_atom_ang": -2.6, "binding_energy_eV": {"r²SCAN": 535.37, "HSE06": 535.38, "PBEsol": 535.51}, "shifts": [{"from": "the substrate's own line", "eV": {"r²SCAN": -0.31, "HSE06": -0.3, "PBEsol": -0.31}, "initial-state_part_in_r²SCAN_eV": -0.28, "final-state_part_in_r²SCAN_eV": -0.03}], "in_r²SCAN": {"bader_charge_without_and_with_the_hole_e": [-1.32, -0.81], "correction_for_the_hole's_images_already_included_eV": 2.83}}], "agreement_of_the_functionals": {"shifts_whose_sign_they_agree_on": 10, "shifts_whose_sign_they_disagree_on": 0, "other_shifts_within_0.1_eV_of_zero_in_one_or_more": 1, "their_mean_span": "0.07 eV, or 7% of the shifts' mean size"}, "clean_face's_top_atoms'_binding_energies_in_r²SCAN_eV": ["O bonded to 2 Zr, 0.2 Å deep: 534.88", "Zr bonded to 5 O, 0.9 Å deep: 187.20", "Zr bonded to 6 O, 1.1 Å deep: 187.10", "O bonded to 3 Zr, 1.7 Å deep: 535.98", "O bonded to 4 Zr, 2.0 Å deep: 535.97", "O bonded to 4 Zr, 2.6 Å deep: 535.77"], "structure": {"about": "In Å, with z along the outward normal. The atoms with lines are numbered, and the rest of the species and the slab's nearest atoms follow.", "cell_ang": [[10.255, 0.0, 0.0], [0.0, 10.464, 0.0], [0.0, 0.0, 24.0]], "atoms": ["Mo1 0.00 0.00 0.00", "Cl2 3.48 1.00 0.55", "O3 -1.66 0.60 0.12", "O4 0.75 1.46 -0.68", "Cl5 0.36 -0.44 2.17", "Zr6 0.16 2.79 -2.24", "O7 1.45 -1.12 -0.64", "Zr8 3.20 -0.25 -1.50", "O9 1.30 1.33 -3.61", "O -0.88 -1.16 -1.25", "O 4.78 -1.32 -1.22", "O -0.88 4.09 -1.21", "O 3.76 1.37 -2.61", "O -1.36 1.49 -2.65", "Zr 0.76 -0.23 -4.82", "Zr 2.94 2.26 -4.45", "O 1.74 3.89 -3.04", "O -0.71 3.72 -3.94", "Zr 0.62 -2.52 -2.12", "Zr -2.68 0.27 -1.80", "O 2.16 -1.39 -3.08", "O 1.88 1.25 -6.24", "O -3.95 1.50 -1.00", "O -0.90 0.98 -5.31", "O 1.54 -3.93 -1.00", "Zr -2.21 2.30 -4.49", "O 4.75 -1.75 -4.00", "O 2.20 3.80 -5.72", "O 4.22 0.91 -5.29", "O -0.36 -1.62 -3.92", "Zr 0.72 4.97 -4.83", "Zr -2.26 5.30 -2.02", "O 4.10 4.10 -1.15"]}, "run_times": ["the ground state of a slab in VASP, in PBEsol and then r²SCAN and then HSE06, with its answer to a field (101 atoms): 2,251 s on 16 vCPUs (AMD EPYC).", "a core hole of a slab in VASP, in PBEsol and then r²SCAN and then HSE06, 9 runs (101 atoms): 1,005 to 1,547 s each on 16 vCPUs (AMD EPYC, Intel Xeon)."]}